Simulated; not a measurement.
{"formula": "YNiSb", "space_group": "P6_3/mmc", "property": "plasma frequency and Fermi velocity", "method": {"name": "r²SCAN", "program": "The DFT code and BoltzTraP2 26.3.1", "known_error": "In our tests on 28 metals, its plasma frequencies missed the measured ones by 13% in the median and were mostly too high, most of all in the magnets Fe and FeSn, at 1.7 and 2.6 times the measured."}, "notes": ["BoltzTraP2 interpolated the bands from 2028 irreducible k-points. The sums over the Fermi surface are at 300 K, without spin–orbit coupling. The plasma frequency is Drude's, unscreened. All electrons are taken to have one mean free path λ, which isn't calculated. Correlations that make electrons heavier are left out."], "structure": {"cell": {"a": 4.293, "c": 7.922}, "sites": [["Y", "2a", 0, 0, 0], ["Ni", "2c", "1/3", "2/3", 0.25], ["Sb", "2d", "1/3", "2/3", 0.75]], "relaxed_in": "r²SCAN", "starting_structure": "a calculated one from the Open Quantum Materials Database"}, "values": {"plasma_frequency_eV": 2.79, "rms_fermi_velocity_1e5_m_per_s": 3.83, "resistivity_times_mean_free_path_1e-16_ohm_m2": 27.5, "lowest_plasma_frequency_eV": 2.31, "highest_plasma_frequency_eV": 3.0, "resistivity_times_mean_free_path_along_best_axis_1e-16_ohm_m2": 26.3, "resistivity_times_mean_free_path_along_worst_axis_1e-16_ohm_m2": 30.3}, "ground_state": {"method": "r²SCAN", "program": "dft", "energy_above_hull_meV_per_atom": 91, "magnetic_order": "none"}, "notes_on_the_results": {"notes": ["The plasma frequency is 3.00 eV in the ab plane and 2.31 along c, with a root mean square of 2.79. On their own k-mesh, these sums have 0.43 states per eV and atom at the Fermi level.", "The resistivity times λ is 26.3 × 10⁻¹⁶ Ω m² in the ab plane and 30.3 along c, with a harmonic mean of 27.5.", "The remaining notes are on the crystal's structure and ground state.", "The crystal lies 91 meV per atom above another structure of this formula, a measured one (COD 1523479) in space group F-43m."]}, "run_times": {"this_property": ["r²SCAN single point with band energies, 2 runs (6 atoms, 405 k-points): 17 s (bands at 64 k-points) and 23 s (bands at 135 k-points) on 4 vCPUs (Intel Xeon).", "r²SCAN single point with band energies, 7 runs (6 atoms, 405 k-points): from 4 s (bands at 320 k-points) to 19 s (bands at 2,028 k-points) on 16 vCPUs, summing to 63 s.", "BoltzTraP2, band interpolation and Boltzmann transport, 5 runs (6 atoms, 6 bands): from 4 s (64 irreducible k-points) to 36 s (2,028 irreducible k-points) on 4 vCPUs (AMD EPYC), summing to 64 s.", "Together these used 24 vCPU-minutes."]}}